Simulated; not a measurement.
{"formula": "Tl4SiS4", "space_group": "Cc", "property": "Bader charges", "method": {"name": "r²SCAN+rVV10, with Bader's analysis of the density", "program": "our DFT code", "known_error": "In our tests on over 100 crystals, our DFT code's and VASP's mean charges of an element differed by 0.01 e in the median, and by about 0.3 e at most, in perchlorates, where our DFT code's match a calculation with all the electrons."}, "notes": ["A Bader charge is not an oxidation state: in a salt it's usually smaller, and in an alloy it also counts how the atoms share the space.", "Our own script averages the atoms' charges, and gives any maximum of the density on a bond between two like atoms of a non-metal or metalloid to those atoms.", "The values leave out spin–orbit coupling.", "The remaining notes are on the crystal's structure and ground state.", "The gap in r²SCAN+rVV10 is typically 20 to 30% too narrow, by our tests.", "With spin–orbit coupling a gap in r²SCAN+rVV10 is usually too narrow, so it needn't be nearer the real one than the gap without."], "values": {"mean_charges_e": {"Tl": 0.59, "Si": 2.68, "S": -1.26}, "mean_basin_volumes_Å3": {"Tl": 30.0, "Si": 5.6, "S": 29.2}}, "structure": {"cell": {"a": 12.526, "b": 11.184, "c": 7.513, "beta": 112.79}, "sites": [["Tl", "4a", 0, -0.0022, 0], ["Tl", "4a", 0.0902, 0.2909, 0.4738], ["Tl", "4a", 0.1625, 0.374, 0.9953], ["Tl", "4a", 0.2967, 0.1133, 0.9042], ["Si", "4a", 0.3731, 0.2102, 0.4487], ["S", "4a", 0.2066, 0.1475, 0.2644], ["S", "4a", 0.3523, 0.3484, 0.6271], ["S", "4a", 0.456, 0.2779, 0.2709], ["S", "4a", 0.4693, 0.0641, 0.6211]], "relaxed_in": "r²SCAN+rVV10", "starting_structure": "a calculated one from the Materials Project"}, "ground_state": {"method": "r²SCAN+rVV10", "program": "our DFT code", "energy_above_hull_meV_per_atom": 0, "magnetic_order": "none"}, "run_times": {"this_property": ["Our DFT code, r²SCAN+rVV10 single point with Bader charges (18 atoms, 80 k-points): 18 s on 16 vCPUs (AMD EPYC)."]}}